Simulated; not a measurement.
{"molecule": "HfCl(NH2)", "what": "How amidochlorohafnium ionises, takes up an electron and breaks into ions, in the gas", "formula": "H2ClHfN", "ligands": {"NH2": "amido"}, "about": "Each species is calculated as one molecule in vacuum, in its lowest form found. Molecules are chosen to fill series, and some have never been made.", "series": ["The ions of MCl(NH2), in the gas", "The ions of Hf(NH2)X, in the gas", "The ions of HfClX, in the gas", "The ions of HfClₙ(NH2), in the gas", "The ions of HfCl₂₋ₙ(NH2)ₙ, in the gas", "The ions of HfCl(NH2)ₙ, in the gas", "Ions by the loss of Cl from MCl(NH2), in the gas", "Ions by the loss of X from Hf(NH2)X, in the gas", "Ions by the loss of Cl from HfClX, in the gas", "Ions by the loss of Cl from HfClₙ(NH2), in the gas", "Ions by the loss of Cl from HfCl(NH2)ₙ, in the gas", "Ions by the loss of NH2 from MCl(NH2), in the gas", "Ions by the loss of NH2 from Hf(NH2)X, in the gas", "Ions by the loss of X from HfClX, in the gas", "Ions by the loss of NH2 from HfClₙ(NH2), in the gas", "Ions by the loss of NH2 from HfCl(NH2)ₙ, in the gas"], "method": {"program": "PySCF 2.15.1, with density fitting. Our own code converges most of its orbitals, by direct minimisation, moves the atoms, and does some of its sums in a faster order.", "structures": "Relaxed in ωB97X-D3(BJ) and def2-TZVP (def2-SVP on C and H past 12 atoms), with core potentials beyond Kr, and with diffuse s and p functions for an anion. Differences of its forces gave the harmonic vibrations. Hirshfeld's charges and spins rest on spherical, spin-restricted Hartree–Fock atoms in their ground configurations, with fractional fillings.", "search": "A neutral's shapes, conformers and spins were searched with the learned potential OrbMol-v2, and then with DFT. Each ion was relaxed in its likely spins, first in def2-SVP, from the neutral's structure, from forms that the potential proposed and, with up to 8 atoms, from stretched and bent ones. It's the lowest form that any start reached, even if its bonds changed. Other isomers weren't searched for, and may lie lower.", "energies": "Differences of single points on those structures, with all electrons and scalar relativity (X2C), in x2c-TZVPPall with diffuse s, p and d functions (on H, x2c-TZVPall with a diffuse s). Each electronic state is the lowest found in ωB97X-D3(BJ), and the other methods start from it. Open shells are unrestricted, and so is a singlet where that was found to lower it. The main method is ωB97M-V, whose VV10 term is added after convergence, and B2GP-PLYP is a double hybrid. Each species has the spin that is lowest in ωB97M-V, unless all three other functionals put another lower. PBE0, and r²SCAN more so, tend to spread a hole or an extra electron too widely, which makes such ions too stable. An anion counts only if it holds its electron, in ωB97M-V and at its own structure, since the energy of one that doesn't depends on the basis.", "CCSD(T)": "On BHandHLYP's determinant of the same state, in x2c-QZVPPall with diffuse s to f functions (on H, x2c-TZVPPall with diffuse s and p). The empty orbitals are cut to the natural ones with fillings over about 10⁻⁴, and MP2 adds the rest. The valence is correlated, with the outer core of groups 1 to 12 and the filled d shell of groups 13 and 14. It isn't extrapolated to a complete basis.", "shared_terms": "Every method's value includes the same spin–orbit shift, from two-component X2C with Boettger's screening, in a split-valence basis, with 30% exact and 70% non-collinear Slater exchange, whose spin part is scaled where a transition metal's spin would otherwise change. In tests that scaling itself lowered a state by up to 0.14 eV (2% of an ionisation energy), and which states had it isn't recorded. The shift can also miss much of a degenerate level's lowering, which matters most in small radicals of heavy metals. Adiabatic values and thresholds are for 0 K, with the same unscaled zero-point energies. Vertical ones have none. An affinity is positive where the anion lies below the neutral.", "neutrals_whose_search_was_refined_in_PBE0-D3(BJ)_in_dft": ["HfCl", "NH2"]}, "checks_against_measurements": ["On 24 measured vertical ionisation energies of transition metals' compounds (d⁰ and d¹⁰ halides and oxides, metallocenes and two carbonyls), ωB97M-V is off by a mean of 0.22 eV (2.3%), which passes the limit of 5% that was set beforehand, as do its trends. It had no case like this one, so this counts as unchecked.", "On 23 measured adiabatic ionisation energies of transition metals' compounds (small oxides, carbonyls, Cp compounds and three monofluorides), ωB97M-V is off by a mean of 0.22 eV (2.9%), which passes the limit of 5% that was set beforehand, as do its trends. It had no case like this one, so this counts as unchecked.", "On 36 measured adiabatic electron affinities of transition metals' compounds (mostly oxides and carbonyls, with only two halides), ωB97M-V is off by a mean of 0.20 eV (9.8%), which passes the limit of 12% that was set beforehand, as do its trends. It had no case like this one, so this counts as unchecked.", "On 14 measured vertical detachment energies (two thirds of them of metal halides' closed-shell anions), ωB97M-V is off by a mean of 0.13 eV (2.7%), but that is too few to judge. It gave no value for 1 more. Its mean signed error is -2.0%, and its largest is 0.22 eV. Its differences between related molecules are 17% off, and 5 of the 5 that are clearly not zero have the right sign. The other methods' mean errors are PBE0-D3(BJ) 11.1% on 14, r²SCAN-D4 15.0% on 14, B2GP-PLYP-D3(BJ) 5.4% on 14, CCSD(T) 1.2% on 14.", "On 16 measured thresholds of dissociative ionisation (of halomethanes, three hydrides and three carbonyls), ωB97M-V is off by a mean of 0.25 eV (2.1%), which passes the limit of 3% that was set beforehand, as do its trends. It had no case like this one, so this counts as unchecked.", "Vertical affinities and the other thresholds have no check of their own."], "check_of_the_search": "120 of these molecules, of up to 25 atoms, were drawn at random and calculated again from other starts, with twice the search. Of 63 main-group ones, 59 kept their ionisation energies and adiabatic affinity within 0.05 eV (about 0.5% of an ionisation energy), and in 1 a value changed by over 0.2 eV or only one search found the ion. Of 57 with a transition metal, 54 kept their ionisation energies and adiabatic affinity within 0.05 eV (about 0.5% of an ionisation energy), and in none a value changed by over 0.2 eV or only one search found the ion.", "check_in_a_second_code": "Psi4 1.11 repeated ωB97M-V's single points for 56 small molecules drawn at random, from its own first guess and with no search for the electronic state. Of 99 adiabatic ionisation energies and affinities, 88 agree within 0.02 eV (about 0.2% of an ionisation energy, or 1% of an affinity), and 9 differ by over 0.1 eV. In 8 of those Psi4's total energies are the higher, as they would be if it stopped in a higher state. The median difference is 0.3 meV. ", "doubts": ["Some of these results are doubtful; see the notes after them."], "ionisation": {"vertical_ionisation_energy": {"eV": {"ωB97M-V": 7.39, "PBE0-D3(BJ)": 7.2, "r²SCAN-D4": 7.24, "B2GP-PLYP-D3(BJ)": 7.24, "CCSD(T)": 7.42}, "agreement": "They agree on its sign, and span 0.22 eV (3% of ωB97M-V's).", "of_which_eV": {"spin–orbit": 0.06}}, "adiabatic_ionisation_energy": {"eV": {"ωB97M-V": 6.99, "PBE0-D3(BJ)": 6.75, "r²SCAN-D4": 6.69, "B2GP-PLYP-D3(BJ)": 6.87, "CCSD(T)": 7.08}, "agreement": "They agree on its sign, and span 0.39 eV (6% of ωB97M-V's).", "of_which_eV": {"zero-point": 0.02, "spin–orbit": 0.04}}, "the_ion's_relaxation_from_the_neutral's_structure_in_ωB97M-V_eV": -0.39, "the_orbital_that_is_emptied_in_ωB97M-V": {"percent_on": {"Hf 6s": 62, "Hf 5d": 31, "beyond the free atoms' filled and partly filled shells": 5}, "rms_radius_Å": 1.8, "without_that_electron_it_is_a": "doublet"}}, "attachment": {"vertical_electron_affinity": {"eV": {"PBE0-D3(BJ)": 0.62, "r²SCAN-D4": 0.64}, "of_which_eV": {"spin–orbit": 0.05}}, "adiabatic_electron_affinity": {"eV": {"ωB97M-V": 0.65, "PBE0-D3(BJ)": 0.7, "r²SCAN-D4": 0.7, "B2GP-PLYP-D3(BJ)": 0.69, "CCSD(T)": 0.67}, "agreement": "They agree on its sign, and span 0.05 eV (8% of ωB97M-V's).", "of_which_eV": {"zero-point": 0.04, "spin–orbit": 0.04}}, "anion's_vertical_detachment_energy": {"eV": {"ωB97M-V": 0.79, "PBE0-D3(BJ)": 0.88, "r²SCAN-D4": 0.87, "B2GP-PLYP-D3(BJ)": 0.85, "CCSD(T)": 0.81}, "agreement": "They agree on its sign, and span 0.09 eV (11% of ωB97M-V's).", "of_which_eV": {"spin–orbit": 0.05}}, "the_ion's_relaxation_from_the_neutral's_structure_in_ωB97M-V_eV": -0.11, "the_extra_electron's_orbital_in_the_relaxed_anion_in_ωB97M-V": {"percent_on": {"Hf 5d": 93, "beyond the free atoms' filled and partly filled shells": 6}, "rms_radius_Å": 1.6, "without_that_electron_it_is_a": "singlet"}}, "breaking": {"a_threshold_is": "The least energy that an electron has to bring, for two parts at rest in their lowest forms. An ion can appear later than that, since no barrier or rate of breaking is calculated, and attachment happens only at the molecule's resonances, which aren't calculated either. A negative threshold means that the step gives out energy. To break a bond into neutrals or an ion pair, an electron usually has to excite the molecule first, which can take several eV more than the energy given. Only the breaks that are listed were calculated, and another, such as one within a ligand or the loss of H2 or HX, may need less.", "breaks": [{"parts": [{"species": "Hf(NH2)", "name": "amidohafnium", "spins": {"Hf(NH2)": "doublet", "Hf(NH2)⁺": "singlet"}, "in_ωB97M-V_eV": {"adiabatic ionisation energy": 6.25}, "notes": ["The lowest form found of Hf(NH2)⁻ doesn't hold its electron in ωB97M-V."]}, {"species": "Cl", "name": "chlorine atom", "spins": {"Cl": "doublet", "Cl⁺": "triplet", "Cl⁻": "singlet"}, "in_ωB97M-V_eV": {"adiabatic ionisation energy": 12.99, "adiabatic electron affinity": 3.59}}], "thresholds": [{"bond dissociation energy at 0 K": "HfCl(NH2) → Hf(NH2) + Cl", "eV": {"ωB97M-V": 5.21, "PBE0-D3(BJ)": 5.2, "r²SCAN-D4": 5.31, "B2GP-PLYP-D3(BJ)": 5.25, "CCSD(T)": 5.23}, "agreement": "They agree on its sign, and span 0.11 eV (2% of ωB97M-V's).", "of_which_eV": {"zero-point": -0.05, "spin–orbit": -0.17}}, {"dissociative ionisation": "e⁻ + HfCl(NH2) → Hf(NH2)⁺ + Cl + 2 e⁻", "eV": {"ωB97M-V": 11.46, "PBE0-D3(BJ)": 11.45, "r²SCAN-D4": 11.52, "B2GP-PLYP-D3(BJ)": 11.52, "CCSD(T)": 11.55}, "agreement": "They agree on its sign, and span 0.10 eV (1% of ωB97M-V's).", "of_which_eV": {"zero-point": -0.03, "spin–orbit": -0.06}, "dissociation_energy_of_HfCl(NH2)⁺_into_these_in_ωB97M-V_eV": 4.47}, {"dissociative ionisation": "e⁻ + HfCl(NH2) → Hf(NH2) + Cl⁺ + 2 e⁻", "eV": {"ωB97M-V": 18.2, "PBE0-D3(BJ)": 18.17, "r²SCAN-D4": 18.34, "B2GP-PLYP-D3(BJ)": 18.14, "CCSD(T)": 18.13}, "agreement": "They agree on its sign, and span 0.21 eV (1% of ωB97M-V's).", "of_which_eV": {"zero-point": -0.05, "spin–orbit": -0.14}, "dissociation_energy_of_HfCl(NH2)⁺_into_these_in_ωB97M-V_eV": 11.21}, {"dissociative attachment": "e⁻ + HfCl(NH2) → Hf(NH2) + Cl⁻", "eV": {"ωB97M-V": 1.63, "PBE0-D3(BJ)": 1.68, "r²SCAN-D4": 1.74, "B2GP-PLYP-D3(BJ)": 1.75, "CCSD(T)": 1.71}, "agreement": "They agree on its sign, and span 0.12 eV (7% of ωB97M-V's).", "of_which_eV": {"zero-point": -0.05, "spin–orbit": -0.13}, "dissociation_energy_of_HfCl(NH2)⁻_into_these_in_ωB97M-V_eV": 2.27}, {"ion pair": "e⁻ + HfCl(NH2) → Hf(NH2)⁺ + Cl⁻ + e⁻", "eV": {"ωB97M-V": 7.88, "PBE0-D3(BJ)": 7.93, "r²SCAN-D4": 7.95, "B2GP-PLYP-D3(BJ)": 8.02, "CCSD(T)": 8.03}, "agreement": "They agree on its sign, and span 0.15 eV (2% of ωB97M-V's).", "of_which_eV": {"zero-point": -0.03, "spin–orbit": -0.02}}]}, {"parts": [{"species": "HfCl", "name": "hafnium monochloride", "spins": {"HfCl": "doublet", "HfCl⁺": "singlet", "HfCl⁻": "triplet"}, "in_ωB97M-V_eV": {"adiabatic ionisation energy": 6.98, "adiabatic electron affinity": 0.33}}, {"species": "NH2", "name": "amino radical", "spins": {"NH2": "doublet", "NH2⁺": "triplet", "NH2⁻": "singlet"}, "in_ωB97M-V_eV": {"adiabatic ionisation energy": 11.11, "adiabatic electron affinity": 0.67}}], "thresholds": [{"bond dissociation energy at 0 K": "HfCl(NH2) → HfCl + NH2", "eV": {"ωB97M-V": 4.54, "PBE0-D3(BJ)": 4.52, "r²SCAN-D4": 4.55, "B2GP-PLYP-D3(BJ)": 4.6, "CCSD(T)": 4.57}, "agreement": "They agree on its sign, and span 0.08 eV (2% of ωB97M-V's).", "of_which_eV": {"zero-point": -0.13, "spin–orbit": -0.13}}, {"dissociative ionisation": "e⁻ + HfCl(NH2) → HfCl⁺ + NH2 + 2 e⁻", "eV": {"ωB97M-V": 11.53, "PBE0-D3(BJ)": 11.44, "r²SCAN-D4": 11.37, "B2GP-PLYP-D3(BJ)": 11.57, "CCSD(T)": 11.65}, "agreement": "They agree on its sign, and span 0.28 eV (2% of ωB97M-V's).", "of_which_eV": {"zero-point": -0.13, "spin–orbit": -0.02}, "dissociation_energy_of_HfCl(NH2)⁺_into_these_in_ωB97M-V_eV": 4.53}, {"dissociative ionisation": "e⁻ + HfCl(NH2) → HfCl + NH2⁺ + 2 e⁻", "eV": {"ωB97M-V": 15.65, "PBE0-D3(BJ)": 15.62, "r²SCAN-D4": 15.63, "B2GP-PLYP-D3(BJ)": 15.68, "CCSD(T)": 15.7}, "agreement": "They agree on its sign, and span 0.08 eV (1% of ωB97M-V's).", "of_which_eV": {"zero-point": -0.19, "spin–orbit": -0.13}, "dissociation_energy_of_HfCl(NH2)⁺_into_these_in_ωB97M-V_eV": 8.66}, {"dissociative attachment": "e⁻ + HfCl(NH2) → HfCl⁻ + NH2", "eV": {"ωB97M-V": 4.22, "PBE0-D3(BJ)": 4.01, "r²SCAN-D4": 3.95, "B2GP-PLYP-D3(BJ)": 4.24, "CCSD(T)": 4.19}, "agreement": "They agree on its sign, and span 0.29 eV (7% of ωB97M-V's).", "of_which_eV": {"zero-point": -0.14, "spin–orbit": 0.01}, "dissociation_energy_of_HfCl(NH2)⁻_into_these_in_ωB97M-V_eV": 4.86}, {"dissociative attachment": "e⁻ + HfCl(NH2) → HfCl + NH2⁻", "eV": {"ωB97M-V": 3.87, "PBE0-D3(BJ)": 3.98, "r²SCAN-D4": 4.01, "B2GP-PLYP-D3(BJ)": 3.95, "CCSD(T)": 3.85}, "agreement": "They agree on its sign, and span 0.16 eV (4% of ωB97M-V's).", "of_which_eV": {"zero-point": -0.14, "spin–orbit": -0.13}, "dissociation_energy_of_HfCl(NH2)⁻_into_these_in_ωB97M-V_eV": 4.52}, {"ion pair": "e⁻ + HfCl(NH2) → HfCl⁺ + NH2⁻ + e⁻", "eV": {"ωB97M-V": 10.86, "PBE0-D3(BJ)": 10.9, "r²SCAN-D4": 10.84, "B2GP-PLYP-D3(BJ)": 10.92, "CCSD(T)": 10.93}, "agreement": "They agree on its sign, and span 0.09 eV (1% of ωB97M-V's).", "of_which_eV": {"zero-point": -0.14, "spin–orbit": -0.02}}]}], "notes": ["In ωB97M-V the lowest dissociative ionisation here is e⁻ + HfCl(NH2) → Hf(NH2)⁺ + Cl + 2 e⁻, at 11.46 eV. Another is lower in r²SCAN-D4.", "In ωB97M-V the lowest dissociative attachment here is e⁻ + HfCl(NH2) → Hf(NH2) + Cl⁻, at 1.63 eV. It's the lowest in the other methods too."]}, "structures": [{"species": "HfCl(NH2)", "spin": "singlet", "spins_relaxed": ["singlet", "triplet"], "electronic_energies_of_other_low_spins_over_this_one_eV": {"triplet": {"ωB97M-V": 0.68, "PBE0-D3(BJ)": 0.39, "r²SCAN-D4": 0.28, "B2GP-PLYP-D3(BJ)": 0.56}}, "starts_relaxed": {"by the learned potential": 50, "by DFT": 11}, "in_ωB97X-D3(BJ)": {"parts": [{"part": "Hf", "count": 1, "Hirshfeld_charge_e": 0.4}, {"part": "Cl", "count": 1, "distances_Å": {"Hf–Cl": 2.338}, "Hirshfeld_charge_e": -0.24}, {"part": "NH2", "count": 1, "distances_Å": {"Hf–N": 1.995}, "Hirshfeld_charge_e": -0.16}], "angles_degrees": {"Cl–Hf–N": [140]}, "zero_point_energy_eV": 0.677, "harmonic_wavenumbers_cm⁻¹": "84 179 363 392 536 665 1548 3496 3655", "atoms_Å": "Hf 0.000 0.000 0.000; Cl -0.337 -1.286 -1.923; N -1.052 1.011 1.360; H -2.031 1.199 1.519; H -0.514 1.467 2.097"}}, {"species": "HfCl(NH2)⁺", "spin": "doublet", "⟨S²⟩_in_ωB97M-V": 0.75, "starts_relaxed": {"by the learned potential": 20, "by DFT": 6}, "in_ωB97X-D3(BJ)": {"parts": [{"part": "Hf", "count": 1, "Hirshfeld_charge_e": 1.04, "Hirshfeld_spin": 0.97}, {"part": "Cl", "count": 1, "distances_Å": {"Hf–Cl": 2.25}, "Hirshfeld_charge_e": -0.05, "Hirshfeld_spin": 0.02}, {"part": "NH2", "count": 1, "distances_Å": {"Hf–N": 1.942}, "Hirshfeld_charge_e": 0.0, "Hirshfeld_spin": 0.01}], "angles_degrees": {"Cl–Hf–N": [108]}, "zero_point_energy_eV": 0.697, "harmonic_wavenumbers_cm⁻¹": "124 150 439 509 637 729 1548 3516 3598", "atoms_Å": "Hf 0.000 0.000 0.000; Cl -0.898 -1.098 -1.747; N -1.452 0.803 1.010; H -2.436 0.739 0.765; H -1.363 1.347 1.865"}}, {"species": "HfCl(NH2)⁻", "spin": "doublet", "⟨S²⟩_in_ωB97M-V": 0.76, "spins_relaxed": ["doublet", "quartet"], "starts_relaxed": {"by the learned potential": 40, "by DFT": 9}, "in_ωB97X-D3(BJ)": {"parts": [{"part": "Hf", "count": 1, "Hirshfeld_charge_e": -0.26, "Hirshfeld_spin": 0.98}, {"part": "Cl", "count": 1, "distances_Å": {"Hf–Cl": 2.452}, "Hirshfeld_charge_e": -0.41, "Hirshfeld_spin": 0.01}, {"part": "NH2", "count": 1, "distances_Å": {"Hf–N": 2.069}, "Hirshfeld_charge_e": -0.33, "Hirshfeld_spin": 0.01}], "angles_degrees": {"Cl–Hf–N": [158]}, "zero_point_energy_eV": 0.638, "harmonic_wavenumbers_cm⁻¹": "47 105 274 300 333 570 1518 3493 3650", "atoms_Å": "Hf 0.000 0.000 0.000; Cl 0.136 -1.277 -2.088; N -0.858 1.158 1.484; H -1.779 1.540 1.645; H -0.250 1.432 2.254"}}], "notes_on_the_results": {"doubts": ["In ωB97M-V, Hf(NH2)⁺ is a mixture of spins (⟨S²⟩ is 0.18, against 0.00 for a pure singlet), and no energy is corrected for that.", "In the reference determinant of B2GP-PLYP-D3(BJ), HfCl is a mixture of spins (⟨S²⟩ is 0.90, against 0.75 for a pure doublet), which makes B2GP-PLYP-D3(BJ) less sure.", "In ωB97M-V, HfCl⁺ is a mixture of spins (⟨S²⟩ is 0.39, against 0.00 for a pure singlet), and no energy is corrected for that."]}, "run_times": ["search over shapes, conformers and spins, with the learned potential OrbMol-v2, 2 runs (4 to 5 atoms): 16 to 18 s each on 4 vCPUs (AMD EPYC).", "ωB97X-D3(BJ) relaxations of a neutral species, with its vibrations, and its single points in four functionals and with spin–orbit coupling, and its ions at that structure, its Hartree–Fock orbitals and its dipole in small fields, in PySCF, 5 runs (1 to 5 atoms): 20 to 793 s each on 4 vCPUs (AMD EPYC).", "CCSD(T) in a quadruple-zeta basis, in PySCF, 3 runs (5 atoms): 301 to 689 s each on 8 vCPUs (AMD EPYC, Intel Xeon).", "search over the ions' shapes, conformers and spins, with the learned potential OrbMol-v2, 3 runs (3 to 5 atoms): 16 to 26 s each on 4 vCPUs (AMD EPYC).", "ωB97X-D3(BJ) relaxations of a cation, with its vibrations, and its single points in four functionals and with spin–orbit coupling, in PySCF, 5 runs (1 to 5 atoms): 14 to 299 s each on 4 vCPUs (AMD EPYC, Intel Xeon).", "ωB97X-D3(BJ) relaxations of an anion, with its vibrations, and its single points in four functionals and with spin–orbit coupling, in PySCF, 4 runs (1 to 5 atoms): 13 to 488 s each on 4 vCPUs (AMD EPYC).", "CCSD(T) in a quadruple-zeta basis, in PySCF, 11 runs (1 to 4 atoms): 6 to 240 s each on 4 vCPUs (AMD EPYC, Intel Xeon).", "ωB97X-D3(BJ) relaxations of an anion, in PySCF (4 atoms): 341 s on 4 vCPUs (Intel Xeon).", "a repeat of a neutral's Hartree–Fock orbitals, in PySCF (5 atoms): 11 s on 16 vCPUs (Intel Xeon).", "a repeat of two charges' ωB97M-V single points, for the orbital between them, in PySCF (5 atoms): 74 s on 4 vCPUs (AMD EPYC)."]}